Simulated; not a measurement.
{"formula": "C10H10CoI", "space_group": "Cmcm", "property": "Bader charges", "method": {"name": "r²SCAN+rVV10, with Bader's analysis of the density", "program": "our DFT code", "known_error": "In our tests on over 100 crystals, our DFT code's and VASP's mean charges of an element differed by 0.01 e in the median, and by about 0.3 e at most, in perchlorates, where our DFT code's match a calculation with all the electrons."}, "notes": ["A Bader charge is not an oxidation state: in a salt it's usually smaller, and in an alloy it also counts how the atoms share the space.", "Our own script averages the atoms' charges, and gives any maximum of the density on a bond between two like atoms of a non-metal or metalloid to those atoms.", "The values leave out spin–orbit coupling.", "The remaining notes are on the crystal's structure and ground state.", "With spin–orbit coupling a gap in r²SCAN+rVV10 is usually too narrow, so it needn't be nearer the real one than the gap without."], "caution": "The crystal's structure or ground state is in some doubt; see the notes after the results.", "values": {"mean_charges_e": {"Co": 0.81, "C": -0.13, "H": 0.12, "I": -0.75}, "mean_basin_volumes_Å3": {"Co": 9.9, "C": 10.8, "H": 6.3, "I": 55.5}}, "structure": {"cell": {"a": 11.274, "b": 9.382, "c": 8.923}, "sites": [["Co", "4c", 0, 0.2074, 0.25], ["C", "8g", 0.144, 0.0791, 0.25], ["C", "16h", 0.1418, 0.3133, 0.1701], ["C", "16h", 0.1433, 0.1688, 0.1208], ["H", "8g", 0.1365, 0.9639, 0.25], ["H", "16h", 0.1327, 0.4063, 0.0997], ["H", "16h", 0.136, 0.1363, 0.005], ["I", "4c", 0, 0.6889, 0.25]], "relaxed_in": "r²SCAN+rVV10", "starting_structure": "a measured one from the Crystallography Open Database"}, "ground_state": {"method": "r²SCAN+rVV10", "program": "our DFT code", "energy_above_hull_meV_per_atom": 163, "magnetic_order": "none"}, "notes_on_the_results": {"notes": ["The remaining notes are on the crystal's structure and ground state.", "In our tests on crystals of molecules, so narrow a gap in r²SCAN+rVV10 was typically 40 to 50% narrower than HSE06's."]}, "run_times": {"this_property": ["Our DFT code, r²SCAN+rVV10 single point with Bader charges (44 atoms, 96 k-points): 24 s on 16 vCPUs (AMD EPYC)."]}}